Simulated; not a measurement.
{"formula": "Y8AuSb3Te4", "space_group": "R-3m", "property": "relaxed structure and formation energy", "method": {"name": "r²SCAN+rVV10", "program": "dft", "known_error": "On compounds with a large volume per atom in our tests, it missed measured formation enthalpies by 0.06 eV per atom and volumes by 1.7% on average. Its competing phases and elements may have used any of our builds. Put on one zero, their energies agreed within 0.13 meV per atom in nine of ten, but about one magnetic run in fifty ended in another state."}, "notes": ["A learned potential took the relaxation's first steps, and DFT finished it. No distortion of lower symmetry was looked for, except any that an order of spins or orbitals brings, so the crystal may be unstable against one.", "The values with spin–orbit coupling rest on a further run, with no atom moved and the spins started along c. All the others leave it out.", "The hull is built from a list of measured and predicted phases of these elements, in the same method. Most of those were relaxed by a learned potential and then loosely by DFT, which in a few left the potential's cell as it was.", "In our tests the cohesive energies of 22 transition metals missed by 0.4 eV per atom on average, and a compound carries its elements' errors in proportion.", "The states at the Fermi level are averaged over about 0.1 eV.", "A label such as Y1 counts that element's sites, in the structure's order.", "Our list of phases has no other structure of this formula, so none was compared."], "caution": "Some of these results are doubtful; see the notes after them.", "structure": {"cell": {"a": 8.66, "c": 21.439}, "sites": [["Y", "6c", 0, 0, 0.254], ["Y", "18h", 0.1602, 0.8398, 0.0775], ["Au", "3a", 0, 0, 0], ["Sb", "9e", 0.5, 0, 0], ["Te", "3b", 0, 0, 0.5], ["Te", "9d", 0.5, 0, 0.5]], "relaxed_in": "r²SCAN+rVV10", "before_relaxation": {"source": "a calculated one from the Alexandria database", "space_group": "R-3m", "cell": {"a": 8.702, "c": 21.559}, "sites": [["Y", "6c", 0, 0, 0.2539], ["Y", "18h", 0.1613, 0.8387, 0.0781], ["Au", "3a", 0, 0, 0], ["Sb", "9e", 0.5, 0, 0], ["Te", "3b", 0, 0, 0.5], ["Te", "9d", 0.5, 0, 0.5]]}}, "values": {"formation_energy_eV_per_atom": -1.442, "energy_above_hull_meV_per_atom": 27, "cohesive_energy_eV_per_atom": 5.0, "band_gap_eV": 0.0, "states_at_fermi_level_per_eV_per_atom": 0.41, "unenhanced_sommerfeld_coefficient_mJ_per_K2_per_mol_of_atoms": 0.96, "density_g_per_cm3": 6.38, "volume_Å3_per_atom": 29.01, "magnetic_order": "ferromagnetic", "kind_of_order_is_decided_in_this_method": false, "net_moment_μB_per_formula_unit": 0.89, "formation_energy_with_spin_orbit_eV_per_atom": -1.446, "band_gap_with_spin_orbit_eV": 0.0, "states_at_fermi_level_with_spin_orbit_per_eV_per_atom": 0.46, "dimensions_of_bonding": 3, "is_polar": false, "nearest_neighbours_Å": {"Y–Au": 2.92, "Y–Sb": 3.02, "Y–Te": 3.11}, "neighbours": {"Y1": "3 Sb at 3.02 Å and 3 Te at 3.12 Å", "Y2": "1 Au at 2.92 Å, 2 Sb at 3.04 Å and 3 Te (2 at 3.11 and 1 at 3.22 Å)", "Au": "6 Y at 2.92 Å [octahedron]", "Sb": "6 Y (2 at 3.02 and 4 at 3.04 Å) [octahedron, angles 85 to 95°]", "Te1": "6 Y at 3.22 Å [TeY₆ octahedron]", "Te2": "6 Y (4 at 3.11 and 2 at 3.12 Å) [TeY₆ octahedron, angles 84 to 96°]"}, "lowest_mixture_of_other_formulas": [{"formula": "Y3Sb2Te", "space_group": "Immm", "share_of_atoms": 0.562, "formation_energy_eV_per_atom": -1.506, "structure_is_from": "OQMD"}, {"formula": "Y6AuTe5", "space_group": "C2/m", "share_of_atoms": 0.375, "formation_energy_eV_per_atom": -1.502, "structure_is_from": "Alexandria"}, {"formula": "YAu", "space_group": "Cmcm", "share_of_atoms": 0.062, "formation_energy_eV_per_atom": -0.939, "structure_is_from": "the Materials Project"}], "energy_above_that_mixture_meV_per_atom": 27}, "notes_on_the_results": {"notes": ["Through its 3 Te, each Y shares edges with 3 Y, and corners with 9 Y (Y–Te–Y 84 to 180°). That count leaves out Au and Sb.", "The formation energy is relative to hcp Y (ferromagnetic in r²SCAN+rVV10, unlike the real metal; the moments lower that metal by about 40 meV per Y atom), fcc Au, rhombohedral Sb and trigonal Te.", "The magnetic order is undecided, since the lowest states are too close to rank with confidence. DFT often gives a metal weak moments that the real one lacks, so this one's may not be real."]}, "run_times": {"relaxation_and_ground_state": ["The learned potential PET-MAD, first guess at the structure, which DFT may not use (16 atoms): 11 s on 4 vCPUs (AMD EPYC).", "r²SCAN+rVV10 single point, 2 runs (16 atoms): 23 s (4×4×4 k-mesh, light settings) and 34 s (3×3×3 k-mesh, spin-polarised) on 4 vCPUs (Intel Xeon).", "r²SCAN+rVV10 single point, 10 runs: from 11 s (16 atoms, 4×4×4 k-mesh, spin-polarised, light settings) to 82 s (16 atoms, 8×8×8 k-mesh, spin-polarised) on 16 vCPUs (Intel Xeon), summing to 6.9 min.", "r²SCAN+rVV10 relaxation, 2 runs (16 atoms, 108 k-points): 16 s (4 steps) and 71 s (spin-polarised, 6 steps) on 16 vCPUs (Intel Xeon).", "r²SCAN+rVV10 single point with band energies (16 atoms, 8×8×8 k-mesh, bands at 65 k-points, spin-polarised): 95 s on 16 vCPUs (Intel Xeon).", "r²SCAN+rVV10 single point with density of states (16 atoms, 50 k-points, 400-point k-mesh for the density of states, spin-polarised): 35 s on 16 vCPUs (Intel Xeon).", "r²SCAN+rVV10+SOC single point with density of states (16 atoms, 50 k-points, 400-point k-mesh for the density of states): 1.8 min on 16 vCPUs (Intel Xeon).", "Together these used 3.4 vCPU-hours."]}}